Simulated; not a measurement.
{"formula": "MgTi3O6", "space_group": "R-3", "property": "band gap", "method": {"name": "HSE06, without phonons or spin–orbit coupling", "program": "dft", "known_error": "In our tests on seven magnetic oxides of Ti or V, HSE06's gap was 0.9 to 2.2 eV wider than the measured one."}, "notes": ["Whether the gap is direct is judged in the zone of the magnetic cell, which is twice as large as the crystal's primitive cell and folds its bands.", "HSE06 can hold up moments and open a false gap in a compound that is really a metal, as many with one d electron or a mixed valence are.", "The remaining notes are on the crystal's structure and ground state.", "r²SCAN+U can choose the wrong magnetic order, or give one to a crystal that really has none.", "A U can give moments to a compound with one d electron that really has none, as it does the metal SrVO₃, and VO₂, whose ions really pair."], "values": {"band_gap_eV": 1.68, "gap_type": "indirect", "least_direct_gap_eV": 1.72, "sizes_of_the_largest_moments_within_atomic_spheres_μB": {"Ti": 0.45}}, "structure": {"cell": {"a": 5.225, "c": 13.781}, "sites": [["Mg", "3a", 0, 0, 0], ["Ti", "3b", 0, 0, 0.5], ["Ti", "6c", 0, 0, 0.3106], ["O", "18f", -0.003, 0.303, 0.4094]], "relaxed_in": "r²SCAN+U (U = 1.4 eV on Ti)", "starting_structure": "a calculated one from the Alexandria database"}, "ground_state": {"method": "r²SCAN+U", "program": "dft", "energy_above_hull_meV_per_atom": 79, "band_gap_eV": 1.05, "magnetic_order": "antiferromagnetic"}, "notes_on_the_results": {"notes": ["The remaining notes are on the crystal's structure and ground state.", "Another structure of this formula, one from the Materials Project in space group Cm, lies 30 meV per atom below the crystal."]}, "run_times": {"this_property": ["HSE06 single point with band energies (20 atoms, 32 k-points, bands at 1 k-point, spin-polarised): 2.0 min on 16 vCPUs (Intel Xeon)."]}}